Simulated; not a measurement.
{"material": "amorphous Ta₂Ti₂O₉ on GaSb", "family": "amorphous insulators on silicon, germanium and other cubic channels", "design": {"channel": "GaSb", "host": "Ta", "guest": "Ti", "share": 0.5, "nitrogen": 0}, "what": "one cell of amorphous Ta₂Ti₂O₉", "formula": "Ta16Ti16O72", "method": "Quenched from the melt with the learned potential PET-MAD, which also gave the vibrations, and relaxed with its cell in r²SCAN (our DFT code). The gap with vibrations is from one snapshot, so its difference from the gap at rest is noisy. A gap is at Γ. It passes over one filled level for every 20 anions, and up to as many empty ones that are spread over fewer than ten atoms. The optical permittivity is from r²SCAN in VASP.", "check_against_measurements": {"summary": "This method failed its check, against internal photoemission from one group on 12 channels and photoemission from seven groups on silicon. Between channels, a change in the insulator's conduction edge over the channel's valence edge was 0.68 eV off (root mean square), where 0.5 was allowed and predicting no change gives 0.70. A change of insulator was 0.69 eV off for electrons, against 0.64, and 0.87 for holes, against 0.92. Without silica, both were about twice as far off as predicting no change. Against internal photoemission, the conduction edges of insulators other than silica lay 0.5 eV too low on silicon, on average, and 0.5 eV too high on germanium. Barriers for holes were 0.7 eV too high on average, and Al₂O₃'s and HfO₂'s on silicon 0.9 to 2.3 eV too high. Nine of the alloy channels weren't compared, SiGe among them. The channel's gap, which the barrier for electrons subtracts, is unchecked, as are the density, the permittivity and the bonds.", "properties": {}}, "caveats": ["By our own rule, a cell is partly crystallised if its cations' strongest Bragg peak is over half a perfect crystal's. Glassy ones have 0.15 to 0.4 of it, and some lie between.", "The hybrid's gaps of these glasses can miss those of real films by about 2 eV either way. Silica's is 9.9 eV against a measured 8.9 (Afanas'ev and Stesmans, 2000)."], "quench_ps": 13.8, "partly_crystallised": false, "density_g_cm3": 5.153, "optical_permittivity_zz": 3.917, "gap_ev": {"r2scan": 3.583, "hse06": 4.743, "dielectric_dependent_pbe0": 5.559, "dielectric_dependent_pbe0_with_vibrations": 5.487}, "cations": {"Ta": {"anions_around": 5.562, "median_bond_angstrom": 1.929}, "Ti": {"anions_around": 5.188, "median_bond_angstrom": 1.877}}, "largest_force_left_ev_angstrom": 0.045, "structure_from_learned_potential": {"lattice_angstrom": [[11.61, 0.0, 0.0], [0.0, 11.61, 0.0], [0.0, 0.0, 11.61]], "sites_fractional": [["Ta", 0.1832, 0.6833, 0.9975], ["O", 0.9988, 0.459, 0.7488], ["O", 0.965, 0.3148, 0.311], ["Ta", 0.3607, 0.4892, 0.8347], ["O", 0.0768, 0.2411, 0.9629], ["O", 0.815, 0.1594, 0.3781], ["O", 0.6796, 0.8421, 0.7507], ["O", 0.0249, 0.1128, 0.2664], ["O", 0.5921, 0.6834, 0.6116], ["O", 0.8532, 0.4662, 0.4467], ["O", 0.5207, 0.8595, 0.3824], ["O", 0.8378, 0.2854, 0.6681], ["O", 0.7907, 0.894, 0.9827], ["O", 0.19, 0.9362, 0.1759], ["Ti", 0.5386, 0.3452, 0.6281], ["Ta", 0.8127, 0.8945, 0.8251], ["O", 0.8729, 0.5741, 0.6288], ["O", 0.9116, 0.7855, 0.5423], ["Ta", 0.3343, 0.914, 0.837], ["Ti", 0.5971, 0.2348, 0.2587], ["O", 0.6964, 0.3588, 0.2729], ["Ta", 0.6612, 0.4461, 0.8777], ["Ti", 0.869, 0.1623, 0.2295], ["O", 0.043, 0.347, 0.5234], ["O", 0.0997, 0.9248, 0.6065], ["O", 0.7109, 0.1317, 0.179], ["O", 0.8192, 0.4452, 0.9404], ["Ti", 0.9882, 0.6321, 0.7533], ["O", 0.0698, 0.6445, 0.8954], ["O", 0.8686, 0.0032, 0.1749], ["O", 0.5384, 0.6471, 0.3332], ["O", 0.0491, 0.0207, 0.0358], ["Ti", 0.075, 0.237, 0.407], ["Ta", 0.4835, 0.0943, 0.6144], ["O", 0.058, 0.1176, 0.4955], ["O", 0.6665, 0.2806, 0.8946], ["O", 0.0043, 0.6621, 0.3889], ["O", 0.4732, 0.8328, 0.8565], ["Ti", 0.2144, 0.0253, 0.0457], ["Ta", 0.5699, 0.7202, 0.7726], ["O", 0.956, 0.9817, 0.7933], ["Ta", 0.7398, 0.037, 0.4655], ["Ti", 0.9305, 0.3427, 0.9898], ["Ti", 0.4717, 0.0049, 0.3543], ["O", 0.2217, 0.2443, 0.3545], ["O", 0.6092, 0.205, 0.6795], ["Ta", 0.3335, 0.2446, 0.2373], ["O", 0.0598, 0.8946, 0.3662], ["O", 0.3986, 0.0268, 0.4913], ["Ti", 0.002, 0.6631, 0.2295], ["Ti", 0.4869, 0.0609, 0.0848], ["Ta", 0.8455, 0.419, 0.2934], ["Ti", 0.1862, 0.339, 0.0338], ["O", 0.3835, 0.5992, 0.5363], ["O", 0.5734, 0.4424, 0.5035], ["O", 0.6125, 0.026, 0.001], ["O", 0.6562, 0.6247, 0.8627], ["O", 0.8882, 0.5503, 0.2113], ["O", 0.2832, 0.8103, 0.7275], ["O", 0.3726, 0.996, 0.9973], ["O", 0.6952, 0.8083, 0.1794], ["O", 0.0676, 0.1578, 0.7254], ["O", 0.556, 0.9714, 0.1957], ["O", 0.1374, 0.6495, 0.1515], ["O", 0.8698, 0.2935, 0.1267], ["O", 0.0887, 0.6848, 0.649], ["O", 0.0561, 0.4295, 0.0441], ["Ti", 0.0078, 0.0483, 0.6268], ["O", 0.2307, 0.8327, 0.9621], ["O", 0.5936, 0.1149, 0.3762], ["O", 0.4975, 0.2158, 0.1278], ["O", 0.4023, 0.0343, 0.7416], ["O", 0.3084, 0.5968, 0.9653], ["O", 0.2257, 0.7423, 0.502], ["O", 0.2695, 0.3756, 0.9102], ["O", 0.437, 0.2388, 0.5618], ["O", 0.2386, 0.5416, 0.7298], ["O", 0.5059, 0.466, 0.9237], ["O", 0.7458, 0.9084, 0.3787], ["O", 0.2789, 0.3766, 0.1607], ["O", 0.9652, 0.801, 0.1777], ["O", 0.8941, 0.7532, 0.794], ["Ta", 0.0373, 0.1061, 0.8764], ["Ti", 0.2765, 0.6664, 0.645], ["O", 0.7287, 0.6759, 0.4204], ["O", 0.4631, 0.2976, 0.3197], ["O", 0.6174, 0.0078, 0.5708], ["O", 0.7463, 0.0499, 0.796], ["Ta", 0.0341, 0.9531, 0.2151], ["O", 0.3748, 0.0737, 0.2462], ["Ta", 0.9257, 0.4074, 0.6173], ["Ta", 0.079, 0.8023, 0.5044], ["Ti", 0.7479, 0.2005, 0.7871], ["Ta", 0.5326, 0.5964, 0.4867], ["O", 0.8892, 0.2041, 0.888], ["O", 0.8571, 0.0292, 0.5764], ["O", 0.2432, 0.1757, 0.0953], ["O", 0.1966, 0.0357, 0.8763], ["Ta", 0.712, 0.9613, 0.1178], ["O", 0.4256, 0.6356, 0.7574], ["O", 0.4269, 0.3943, 0.7201], ["Ti", 0.8651, 0.6519, 0.4872], ["Ti", 0.64, 0.7766, 0.3242], ["O", 0.6566, 0.4323, 0.7217]]}, "structure_after_r2scan": {"lattice_angstrom": [[11.885, 0.119, -0.04], [0.119, 11.457, 0.425], [-0.04, 0.425, 11.406]], "sites_fractional": [["Ta", 0.1795, 0.6715, 0.0033], ["O", 0.9818, 0.4419, 0.7731], ["O", 0.9985, 0.336, 0.3152], ["Ta", 0.3664, 0.4884, 0.8391], ["O", 0.0808, 0.2356, 0.9548], ["O", 0.8196, 0.1766, 0.3613], ["O", 0.6697, 0.8546, 0.7563], ["O", 0.0139, 0.1034, 0.2432], ["O", 0.598, 0.6865, 0.6252], ["O", 0.8479, 0.4493, 0.4485], ["O", 0.5244, 0.8516, 0.4197], ["O", 0.8374, 0.2782, 0.6627], ["O", 0.7897, 0.8886, 0.9772], ["O", 0.1878, 0.9285, 0.1808], ["Ti", 0.5402, 0.3599, 0.6269], ["Ta", 0.8092, 0.8958, 0.8191], ["O", 0.8635, 0.5651, 0.6309], ["O", 0.8919, 0.7842, 0.5345], ["Ta", 0.3332, 0.9146, 0.841], ["Ti", 0.6002, 0.2389, 0.2375], ["O", 0.7007, 0.3587, 0.2508], ["Ta", 0.6626, 0.4435, 0.8873], ["Ti", 0.8658, 0.1517, 0.2086], ["O", 0.0576, 0.3676, 0.5432], ["O", 0.0817, 0.9203, 0.6014], ["O", 0.7074, 0.1256, 0.1665], ["O", 0.8209, 0.4504, 0.9392], ["Ti", 0.9713, 0.6225, 0.7692], ["O", 0.0643, 0.6482, 0.9013], ["O", 0.8685, 0.9971, 0.1516], ["O", 0.5364, 0.6666, 0.3143], ["O", 0.0536, 0.0076, 0.0267], ["Ti", 0.0952, 0.2699, 0.4256], ["Ta", 0.4939, 0.1064, 0.6247], ["O", 0.0431, 0.1357, 0.4819], ["O", 0.6764, 0.2767, 0.9161], ["O", 0.9916, 0.6541, 0.3962], ["O", 0.4686, 0.8289, 0.8676], ["Ti", 0.2171, 0.0215, 0.0476], ["Ta", 0.5699, 0.7261, 0.7819], ["O", 0.9531, 0.9825, 0.7935], ["Ta", 0.7424, 0.05, 0.4549], ["Ti", 0.9408, 0.3478, 0.9737], ["Ti", 0.4834, 0.0017, 0.3774], ["O", 0.2363, 0.2448, 0.3616], ["O", 0.6064, 0.2143, 0.6938], ["Ta", 0.3374, 0.2389, 0.2368], ["O", 0.044, 0.8861, 0.3637], ["O", 0.4073, 0.0383, 0.5048], ["Ti", 0.9987, 0.6508, 0.2334], ["Ti", 0.4835, 0.044, 0.098], ["Ta", 0.851, 0.4019, 0.295], ["Ti", 0.1903, 0.3298, 0.0219], ["O", 0.398, 0.6305, 0.533], ["O", 0.5773, 0.4673, 0.502], ["O", 0.6009, 0.0127, 0.0034], ["O", 0.6527, 0.6234, 0.8787], ["O", 0.884, 0.5427, 0.214], ["O", 0.2859, 0.8243, 0.7236], ["O", 0.3702, 0.9871, 0.0094], ["O", 0.713, 0.7966, 0.1754], ["O", 0.0655, 0.1577, 0.7139], ["O", 0.5664, 0.9451, 0.2129], ["O", 0.1342, 0.6323, 0.161], ["O", 0.8857, 0.2941, 0.1264], ["O", 0.0545, 0.6767, 0.6558], ["O", 0.0626, 0.4275, 0.0263], ["Ti", 0.0014, 0.0525, 0.6176], ["O", 0.2349, 0.8204, 0.9657], ["O", 0.5979, 0.1238, 0.3657], ["O", 0.493, 0.2023, 0.1149], ["O", 0.4094, 0.0415, 0.7514], ["O", 0.2968, 0.5763, 0.9688], ["O", 0.2076, 0.7363, 0.5118], ["O", 0.277, 0.3596, 0.8967], ["O", 0.4495, 0.2533, 0.5565], ["O", 0.2459, 0.5542, 0.7262], ["O", 0.5056, 0.455, 0.9278], ["O", 0.7442, 0.9259, 0.3678], ["O", 0.2791, 0.3705, 0.1476], ["O", 0.9662, 0.791, 0.171], ["O", 0.8769, 0.7466, 0.7953], ["Ta", 0.0362, 0.1039, 0.8704], ["Ti", 0.2954, 0.6793, 0.6447], ["O", 0.7107, 0.6854, 0.425], ["O", 0.4676, 0.3021, 0.2978], ["O", 0.6233, 0.0258, 0.5668], ["O", 0.7468, 0.0579, 0.7982], ["Ta", 0.0305, 0.9459, 0.204], ["O", 0.3868, 0.0629, 0.257], ["Ta", 0.9263, 0.4046, 0.6257], ["Ta", 0.0608, 0.7934, 0.5098], ["Ti", 0.7471, 0.2089, 0.794], ["Ta", 0.544, 0.6261, 0.4827], ["O", 0.8942, 0.2046, 0.8873], ["O", 0.8547, 0.0281, 0.5728], ["O", 0.2437, 0.1681, 0.0995], ["O", 0.1999, 0.0352, 0.8741], ["Ta", 0.7148, 0.9541, 0.1123], ["O", 0.4286, 0.641, 0.7657], ["O", 0.4293, 0.4082, 0.7125], ["Ti", 0.8507, 0.6515, 0.4859], ["Ti", 0.6288, 0.7914, 0.3096], ["O", 0.6613, 0.4306, 0.7303]]}, "run_times": ["r²SCAN and HSE06 on the channel's crystal in our DFT code (8 atoms): 64 s on 16 vCPUs (AMD EPYC).", "melt, quench and vibrations of the glass with PET-MAD, 6 runs (104 atoms): 1,567 to 2,513 s each on 4 vCPUs (AMD EPYC).", "r²SCAN relaxation of the glass in our DFT code, 6 runs (104 atoms): 155 to 322 s each on 16 vCPUs (AMD EPYC, Intel Xeon).", "levels of the glass in our DFT code, once with HSE06 and twice with dielectric-dependent PBE0, 6 runs (104 atoms): 269 to 443 s each on 16 vCPUs (AMD EPYC, Intel Xeon).", "melt and quench of the insulator on the channel with PET-MAD, 10 runs (256 atoms): 718 to 1,366 s each on 16 vCPUs (AMD EPYC, Intel Xeon).", "r²SCAN relaxation of the stack in our DFT code, 10 runs (256 atoms): 258 to 1,908 s each on 16 vCPUs (AMD EPYC, Intel Xeon)."]}